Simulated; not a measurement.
{"formula": "KMnRhCl6", "space_group": "P312", "property": "orbital make-up of the electronic states", "method": {"name": "r²SCAN+U+rVV10 (U = 1.7 eV on Mn), with Löwdin's projections of the states", "program": "our DFT code", "known_error": "In our tests on eleven compounds of Cr to Ni, VASP's U, which acts on other orbitals than our DFT code's, gave the d states 1 to 9 points more of the valence edge, in one made the lowest empty state another band's, and moved the d states' centre up by up to 0.4 eV and the anion's p down by up to 0.6 in the five where those were compared, while another choice of orbitals often changes a share by 10 to 60% of itself."}, "notes": ["Our DFT code projects the states on free atoms' orbitals, made orthogonal by Löwdin's method, and our own script averages over energy, so counts and shares are approximate.", "A shell's centre is the mean energy of the middle 80% of its filled states, over all its element's atoms, and its marks are the means around their 10% and 90% points. Its count includes its share of the bonds, so a formally empty shell has one too.", "Energies are from the valence-band top, and states are counted down to −12 eV, or −17 for K 3p and Cl 3p. A shell may have gaps between its marks, so its centre is a mean and needn't be a level. Weight in a distant band can pull a mark far out, and the centre too.", "The U lowers the filled states of the shell that it acts on and raises the empty ones, so these figures depend on its size.", "The shares of the highest filled and the lowest empty state are means over any states that are degenerate with them. Those within 0.3 eV can differ, since a flatter band nearby can outweigh that state.", "The rest of the states lies in shells that aren't named, such as most elements' outer s, or in no orbital, as between the atoms. Most metals' empty p shells aren't projected on, so their neighbours' counts and shares take in part of that weight.", "The remaining notes are on the crystal's structure and ground state.", "In our tests on five chlorides and bromides, the gap in r²SCAN with a U was up to 1.5 eV too narrow.", "r²SCAN+U+rVV10 can choose the wrong magnetic order, or give one to a crystal that really has none."], "caution": "The crystal's structure or ground state is in some doubt; see the notes after the results.", "values": {"filled_shells": {"K 3p": {"electrons_per_atom": 6.0, "centre_eV": -12.26, "lower_mark_eV": -12.3, "upper_mark_eV": -12.2}, "Mn 3d": {"electrons_per_atom": 5.2, "centre_eV": -2.76, "lower_mark_eV": -4.4, "upper_mark_eV": -0.6}, "Rh 4d": {"electrons_per_atom": 7.6, "centre_eV": -2.12, "lower_mark_eV": -4.5, "upper_mark_eV": -0.2}, "Cl 3p": {"electrons_per_atom": 5.5, "centre_eV": -2.71, "lower_mark_eV": -4.5, "upper_mark_eV": -0.9}}, "shares_within_0.3_eV_of_the_valence_band_top_percent": {"Cl 3p": 45, "Rh 4d": 42, "Mn 3d": 11, "the rest": 1}, "shares_within_0.3_eV_of_the_conduction_band_bottom_percent": {"Rh 4d": 51, "Cl 3p": 42, "Mn 3d": 1, "the rest": 6}, "shares_of_the_highest_filled_state_percent": {"Cl 3p": 53, "Rh 4d": 26, "Mn 3d": 20, "the rest": 1}, "shares_of_the_lowest_empty_state_percent": {"Rh 4d": 52, "Cl 3p": 40, "Mn 3d": 1, "the rest": 7}, "other_spins_edge_below_the_valence_band_top_eV": 0.18, "other_spins_edge_above_the_conduction_band_bottom_eV": 0.0, "top_and_bottom_have_opposite_spins": false}, "structure": {"cell": {"a": 6.321, "c": 6.81}, "sites": [["K", "1a", 0, 0, 0], ["Mn", "1d", "1/3", "2/3", 0.5], ["Rh", "1f", "2/3", "1/3", 0.5], ["Cl", "6l", 0.3738, 0.0217, 0.7006]], "relaxed_in": "r²SCAN+U+rVV10 (U = 1.7 eV on Mn)", "starting_structure": "a calculated one from the Alexandria database"}, "ground_state": {"method": "r²SCAN+U+rVV10", "program": "our DFT code", "energy_above_hull_meV_per_atom": 31, "magnetic_order": "ferromagnetic", "kind_of_order_is_decided_in_this_method": false}, "notes_on_the_results": {"notes": ["The highest energy at which K 3p holds most of the states is −12.20 eV, and the next band begins 7.25 eV above that.", "The remaining notes are on the crystal's structure and ground state.", "The magnetic order is undecided, since the lowest states are too close to rank with confidence."]}, "run_times": {"this_property": ["Our DFT code, r²SCAN+U+rVV10 single point with density of states (9 atoms, 100 k-points, 800-point k-mesh for the density of states, spin-polarised): 29 s on 16 vCPUs (AMD EPYC)."]}}